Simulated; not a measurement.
{"material": "amorphous Al₀.₉Ti₀.₁O₁.₁₃N₀.₂₈ on GaN", "family": "amorphous insulators on GaN and silicon carbide", "design": {"channel": "GaN", "host": "Al", "guest": "Ti", "share": 0.1, "nitrogen": 0.2}, "what": "one cell of amorphous Al₀.₉Ti₀.₁O₁.₁₃N₀.₂₈", "formula": "Al46Ti5N14O58", "method": "Quenched from the melt with the learned potential PET-MAD, which also gave the vibrations, and relaxed with its cell in r²SCAN (our DFT code). The gap with vibrations is from one snapshot, so its difference from the gap at rest is noisy. A gap is at Γ. It passes over one filled level for every 20 anions, and up to as many empty ones that are spread over fewer than ten atoms. The optical permittivity is from r²SCAN in VASP.", "check_against_measurements": {"summary": "Barriers for holes were compared with 18 photoemission values from three groups, mostly of simple oxides on GaN. A change of insulator within one group's values was 0.63 eV off, against 1.03 eV for predicting no change, but among the metal oxides alone it was hardly better than predicting no change. Barriers for electrons failed the same check (1.6 eV off, no better than no change), and oxynitrides, the interface's own dipole and the other properties are unchecked.", "properties": {"barrier for holes": {"bar": "missed, with an error in a change of 0.63 eV, where 0.5 was allowed and predicting no change gives 1.03", "least_change_taken_as_resolved": "0.65 eV"}}, "failed": {"barrier for electrons": "an error in a change of 1.63 eV, against a bar of 0.50 and 1.60 for predicting no change"}}, "known_limit": "Against 12 measured cases on GaN and SiC, ten of this method's conduction edges were within about 0.8 eV, as often high as low. MgO's was about 3 eV too low, and that of an oxide of Al and Ti 1.5 eV too high. So a change in the barrier for electrons between insulators was no better than predicting none.", "caveats": ["By our own rule, a cell is partly crystallised if its cations' strongest Bragg peak is over half a perfect crystal's. Glassy ones have 0.15 to 0.4 of it, and some lie between.", "The hybrid's gaps of these glasses can miss those of real films by about 2 eV either way. Silica's is 9.9 eV against a measured 8.9 (Afanas'ev and Stesmans, 2000), and MgO's barriers on GaN are 2.3 eV for holes and 0.1 for electrons, against a measured 1.2 and 2.8 (Supardan and colleagues, 2019)."], "quench_ps": 14.1, "partly_crystallised": false, "gap_ev": {"r2scan": 3.367, "hse06": 4.492, "dielectric_dependent_pbe0": 5.702, "dielectric_dependent_pbe0_with_vibrations": 5.845}, "cations": {"Al": {"anions_around": 4.391, "median_bond_angstrom": 1.838}, "Ti": {"anions_around": 5.2, "median_bond_angstrom": 1.922}}, "largest_force_left_ev_angstrom": 0.057, "structure_from_learned_potential": {"lattice_angstrom": [[11.193, 0.0, 0.0], [0.0, 11.193, 0.0], [0.0, 0.0, 11.193]], "sites_fractional": [["Al", 0.9053, 0.663, 0.4658], ["Al", 0.4884, 0.7433, 0.8519], ["O", 0.8222, 0.5584, 0.9728], ["Al", 0.4075, 0.5014, 0.9758], ["N", 0.6957, 0.4747, 0.5555], ["O", 0.4045, 0.8689, 0.8901], ["O", 0.4562, 0.3881, 0.657], ["Al", 0.0476, 0.7961, 0.1234], ["Al", 0.4411, 0.0082, 0.9682], ["O", 0.679, 0.5174, 0.7751], ["Al", 0.0753, 0.5672, 0.647], ["O", 0.461, 0.9231, 0.4427], ["Al", 0.2836, 0.8249, 0.1154], ["N", 0.3116, 0.4692, 0.1049], ["N", 0.1017, 0.2108, 0.4989], ["N", 0.388, 0.1729, 0.9928], ["Al", 0.6096, 0.3964, 0.6717], ["Al", 0.1286, 0.9787, 0.9672], ["N", 0.3561, 0.9717, 0.1316], ["Al", 0.7351, 0.9784, 0.0919], ["O", 0.6489, 0.2485, 0.6984], ["O", 0.889, 0.2917, 0.8763], ["O", 0.7875, 0.0676, 0.9668], ["O", 0.2022, 0.801, 0.7468], ["Ti", 0.3143, 0.9804, 0.5151], ["Al", 0.9642, 0.5476, 0.0273], ["O", 0.3624, 0.3997, 0.8636], ["O", 0.4692, 0.6009, 0.6399], ["Al", 0.3272, 0.5914, 0.2249], ["O", 0.8083, 0.0579, 0.2129], ["O", 0.0153, 0.006, 0.3238], ["Al", 0.4718, 0.7848, 0.3757], ["Al", 0.7984, 0.2338, 0.9958], ["Ti", 0.2252, 0.221, 0.3826], ["O", 0.1637, 0.7967, 0.2325], ["Al", 0.7394, 0.141, 0.3324], ["O", 0.2856, 0.2303, 0.7142], ["O", 0.0845, 0.5889, 0.9437], ["Al", 0.585, 0.5531, 0.3377], ["Al", 0.9487, 0.2, 0.461], ["O", 0.5986, 0.7082, 0.9594], ["O", 0.129, 0.0643, 0.1023], ["O", 0.9483, 0.9129, 0.1008], ["Al", 0.928, 0.3114, 0.7197], ["O", 0.5494, 0.0354, 0.823], ["Al", 0.5788, 0.7326, 0.1201], ["O", 0.7273, 0.8224, 0.1223], ["Al", 0.2783, 0.1197, 0.1195], ["O", 0.6408, 0.0083, 0.5881], ["O", 0.2466, 0.0335, 0.8791], ["N", 0.5795, 0.0358, 0.0735], ["O", 0.6632, 0.1986, 0.4642], ["Ti", 0.9254, 0.93, 0.4246], ["Al", 0.6449, 0.4334, 0.1494], ["O", 0.8536, 0.8597, 0.8182], ["Al", 0.7389, 0.1464, 0.597], ["O", 0.8617, 0.7827, 0.3565], ["O", 0.4433, 0.4953, 0.2933], ["O", 0.5769, 0.6803, 0.4373], ["Al", 0.6591, 0.1457, 0.8189], ["Al", 0.2906, 0.9302, 0.7707], ["Al", 0.3849, 0.2662, 0.594], ["O", 0.0552, 0.23, 0.7509], ["Al", 0.1542, 0.1658, 0.6491], ["O", 0.9462, 0.1983, 0.0797], ["Al", 0.5042, 0.9818, 0.2075], ["Al", 0.1775, 0.3724, 0.0986], ["O", 0.4321, 0.1251, 0.5508], ["O", 0.6472, 0.244, 0.9414], ["O", 0.6648, 0.4165, 0.3176], ["O", 0.162, 0.2846, 0.9617], ["N", 0.6623, 0.61, 0.2006], ["O", 0.02, 0.6951, 0.7378], ["O", 0.1719, 0.5763, 0.2928], ["N", 0.896, 0.5244, 0.3748], ["O", 0.9531, 0.6643, 0.1596], ["N", 0.8068, 0.6853, 0.6029], ["O", 0.4003, 0.9212, 0.6599], ["O", 0.7964, 0.0956, 0.7418], ["O", 0.3909, 0.7016, 0.1166], ["Ti", 0.6066, 0.6565, 0.6025], ["Al", 0.1893, 0.7178, 0.3805], ["O", 0.8612, 0.2665, 0.5821], ["Al", 0.8944, 0.786, 0.6942], ["Al", 0.3905, 0.3643, 0.2111], ["Al", 0.8701, 0.006, 0.8477], ["O", 0.1989, 0.0139, 0.6423], ["O", 0.2778, 0.0685, 0.3824], ["Al", 0.5504, 0.9394, 0.6967], ["Al", 0.8035, 0.5369, 0.668], ["O", 0.0128, 0.0534, 0.8899], ["O", 0.946, 0.4676, 0.685], ["O", 0.8435, 0.0661, 0.4688], ["O", 0.5362, 0.8303, 0.2415], ["O", 0.5314, 0.3081, 0.1633], ["O", 0.568, 0.4818, 0.0101], ["O", 0.3458, 0.6992, 0.3521], ["O", 0.7728, 0.3443, 0.1099], ["O", 0.4005, 0.6129, 0.8579], ["Al", 0.9111, 0.3179, 0.1844], ["Al", 0.5512, 0.0684, 0.4674], ["O", 0.2152, 0.5257, 0.6887], ["N", 0.0222, 0.431, 0.1409], ["Al", 0.3023, 0.2542, 0.8758], ["N", 0.1544, 0.8185, 0.9967], ["Al", 0.799, 0.7135, 0.2126], ["O", 0.3313, 0.3145, 0.4539], ["Al", 0.3625, 0.506, 0.7336], ["Al", 0.1207, 0.8034, 0.6051], ["Al", 0.9747, 0.052, 0.1677], ["Al", 0.022, 0.5397, 0.2656], ["N", 0.8676, 0.2638, 0.3332], ["N", 0.2524, 0.2615, 0.2123], ["O", 0.5906, 0.0658, 0.3133], ["O", 0.9768, 0.8815, 0.581], ["O", 0.2172, 0.8438, 0.484], ["Al", 0.6764, 0.569, 0.9304], ["N", 0.0703, 0.6676, 0.5077], ["Al", 0.0291, 0.2122, 0.9147], ["O", 0.5837, 0.7835, 0.7236], ["Al", 0.5389, 0.1986, 0.0495], ["Al", 0.1269, 0.7162, 0.8658], ["Ti", 0.788, 0.4024, 0.4232]]}, "structure_after_r2scan": {"lattice_angstrom": [[11.099, 0.02, 0.052], [0.02, 11.379, 0.167], [0.052, 0.167, 10.991]], "sites_fractional": [["Al", 0.9056, 0.6633, 0.4669], ["Al", 0.4846, 0.7394, 0.8557], ["O", 0.8285, 0.5605, 0.9614], ["Al", 0.4077, 0.4968, 0.9823], ["N", 0.6982, 0.4759, 0.5562], ["O", 0.4076, 0.8681, 0.89], ["O", 0.4538, 0.393, 0.6419], ["Al", 0.0457, 0.7975, 0.1258], ["Al", 0.4384, 0.0099, 0.9668], ["O", 0.6725, 0.5146, 0.778], ["Al", 0.0752, 0.5668, 0.6499], ["O", 0.4586, 0.9227, 0.4385], ["Al", 0.2829, 0.8242, 0.1169], ["N", 0.3144, 0.4627, 0.1176], ["N", 0.1084, 0.2131, 0.4933], ["N", 0.3852, 0.1731, 0.9904], ["Al", 0.6069, 0.3956, 0.6716], ["Al", 0.1274, 0.9777, 0.9658], ["N", 0.353, 0.9695, 0.1295], ["Al", 0.7321, 0.9813, 0.0947], ["O", 0.6441, 0.248, 0.6987], ["O", 0.8872, 0.2909, 0.8728], ["O", 0.7852, 0.0713, 0.9656], ["O", 0.2062, 0.8007, 0.7452], ["Ti", 0.3086, 0.975, 0.5107], ["Al", 0.9682, 0.55, 0.0244], ["O", 0.3712, 0.4004, 0.8633], ["O", 0.4696, 0.6036, 0.6455], ["Al", 0.3308, 0.59, 0.2281], ["O", 0.8088, 0.0566, 0.2162], ["O", 0.016, 0.0078, 0.3266], ["Al", 0.4705, 0.7839, 0.3781], ["Al", 0.7951, 0.2361, 0.9958], ["Ti", 0.2321, 0.2074, 0.3737], ["O", 0.1605, 0.7971, 0.2367], ["Al", 0.7384, 0.1438, 0.3314], ["O", 0.2895, 0.237, 0.7055], ["O", 0.0947, 0.5871, 0.9432], ["Al", 0.5954, 0.5567, 0.3434], ["Al", 0.9519, 0.1988, 0.4601], ["O", 0.5994, 0.7033, 0.9599], ["O", 0.1259, 0.0649, 0.0976], ["O", 0.9485, 0.9149, 0.103], ["Al", 0.9305, 0.3131, 0.7164], ["O", 0.5487, 0.0358, 0.8248], ["Al", 0.5813, 0.7337, 0.1208], ["O", 0.7278, 0.8264, 0.1187], ["Al", 0.2756, 0.1165, 0.1164], ["O", 0.6363, 0.011, 0.5885], ["O", 0.2498, 0.0302, 0.8782], ["N", 0.577, 0.0391, 0.0752], ["O", 0.6584, 0.1991, 0.4619], ["Ti", 0.9189, 0.9318, 0.4236], ["Al", 0.6384, 0.4265, 0.1573], ["O", 0.8547, 0.8622, 0.8216], ["Al", 0.7356, 0.1477, 0.5961], ["O", 0.8621, 0.7832, 0.3559], ["O", 0.4545, 0.5022, 0.2958], ["O", 0.5813, 0.6839, 0.44], ["Al", 0.6589, 0.1445, 0.8241], ["Al", 0.2908, 0.9293, 0.7698], ["Al", 0.3867, 0.2743, 0.575], ["O", 0.0568, 0.2299, 0.7473], ["Al", 0.1592, 0.1663, 0.6483], ["O", 0.9448, 0.2, 0.0782], ["Al", 0.5003, 0.9796, 0.2102], ["Al", 0.1791, 0.3715, 0.0973], ["O", 0.4182, 0.1301, 0.5346], ["O", 0.6432, 0.2448, 0.9434], ["O", 0.6697, 0.4181, 0.3216], ["O", 0.1613, 0.2892, 0.9562], ["N", 0.6694, 0.6134, 0.2015], ["O", 0.0223, 0.6969, 0.7392], ["O", 0.1733, 0.5768, 0.2944], ["N", 0.8993, 0.5248, 0.3797], ["O", 0.954, 0.6644, 0.1572], ["N", 0.8053, 0.6836, 0.6083], ["O", 0.4016, 0.9263, 0.6569], ["O", 0.7945, 0.0953, 0.7398], ["O", 0.3887, 0.7017, 0.1175], ["Ti", 0.6083, 0.6604, 0.607], ["Al", 0.1883, 0.7147, 0.3828], ["O", 0.8623, 0.27, 0.5787], ["Al", 0.891, 0.7842, 0.6991], ["Al", 0.3887, 0.3617, 0.2445], ["Al", 0.8699, 0.0066, 0.8474], ["O", 0.1984, 0.0162, 0.6414], ["O", 0.2714, 0.0548, 0.3682], ["Al", 0.5504, 0.9392, 0.702], ["Al", 0.8016, 0.5349, 0.6733], ["O", 0.0123, 0.0552, 0.8878], ["O", 0.9466, 0.4681, 0.6858], ["O", 0.845, 0.0696, 0.4747], ["O", 0.5344, 0.8292, 0.2398], ["O", 0.5257, 0.3026, 0.1754], ["O", 0.5683, 0.4796, 0.0166], ["O", 0.3462, 0.6965, 0.3577], ["O", 0.7696, 0.3438, 0.1101], ["O", 0.3943, 0.6123, 0.8641], ["Al", 0.9116, 0.3192, 0.1812], ["Al", 0.5465, 0.0693, 0.4665], ["O", 0.2159, 0.5232, 0.6879], ["N", 0.0229, 0.4325, 0.1405], ["Al", 0.3047, 0.2598, 0.8713], ["N", 0.153, 0.819, 0.9967], ["Al", 0.8005, 0.717, 0.2108], ["O", 0.3515, 0.3162, 0.4153], ["Al", 0.3636, 0.5074, 0.7338], ["Al", 0.1166, 0.7962, 0.6071], ["Al", 0.9743, 0.0521, 0.1667], ["Al", 0.0246, 0.5381, 0.2658], ["N", 0.8688, 0.2634, 0.332], ["N", 0.2412, 0.2532, 0.2085], ["O", 0.5914, 0.0636, 0.3129], ["O", 0.9733, 0.8776, 0.5795], ["O", 0.2166, 0.8405, 0.4866], ["Al", 0.6774, 0.5665, 0.9345], ["N", 0.0701, 0.6667, 0.5088], ["Al", 0.0291, 0.2116, 0.915], ["O", 0.5827, 0.7845, 0.7247], ["Al", 0.5328, 0.1994, 0.0551], ["Al", 0.1325, 0.7172, 0.8682], ["Ti", 0.7947, 0.4019, 0.4276]]}, "run_times": ["r²SCAN and HSE06 on the channel's crystal in our DFT code (4 atoms): 11 s on 16 vCPUs (Intel Xeon).", "melt, quench and vibrations of the glass with PET-MAD, 6 runs (123 atoms): 1,137 to 3,068 s each on 4 vCPUs (AMD EPYC, Intel Xeon).", "r²SCAN relaxation of the glass in our DFT code, 6 runs (123 atoms): 226 to 616 s each on 16 vCPUs (Intel Xeon).", "levels of the glass in our DFT code, once with HSE06 and twice with dielectric-dependent PBE0, 6 runs (123 atoms): 211 to 908 s each on 16 vCPUs (Intel Xeon).", "melt and quench of the insulator on the channel with PET-MAD, 10 runs (306 atoms): 1,052 to 1,676 s each on 16 vCPUs (AMD EPYC, Intel Xeon).", "r²SCAN relaxation of the stack in our DFT code, 10 runs (396 atoms): 310 to 916 s each on 16 vCPUs (AMD EPYC, Intel Xeon)."]}